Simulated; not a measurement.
{"material": "amorphous SiO₂/largely crystalline HfO₂ with an oxide layer of 50% Mg and 50% Th", "family": "dipole layers between amorphous silica and largely crystalline hafnia", "design": {"dopant": "Th", "codopant": "Mg", "share": 50}, "added_cations_1e14_per_cm2": {"Mg": 3.63, "Th": 3.63}, "method": "Learned potentials made this structure. NEP89 quenched the two films, and PET-MAD relaxed them, and then, with every mass set to 25 u, melted the middle of the stack at 5000 K, held it at 3200 K for 4.5 ps, cooled it to 1400 K in 9 ps and then to 100 K, and relaxed it. r²SCAN at 500 eV (PAW, Γ point, dipole correction) then relaxed it for up to 12 steps, towards 0.12 eV/Å. Atoms tagged 0 stayed where the potentials put them, and those tagged 2 moved as one body. The undoped stacks' and crystalline oxides' values were calculated beforehand in the DFT code, with the same PAW files. A threshold shift is the vacuum step of a blank, which is the same stack with a layer of HfO₂, less this stack's.", "check_against_measurements": "This method missed its check: for six elements, differences between mean shifts were 0.32 V off, where 0.25 was allowed and predicting no change gives 0.44. That supports a large change's direction, and not its size. The other quantities are unchecked. No measured shift was compared for Th.", "limits": "There is no silicon channel, gate metal or fixed charge, and the layer was put at the interface by hand. The potentials have no explicit long-range electrostatics. PET-MAD's energies favour large dipoles more than r²SCAN's do, so it probably exaggerates differences between layers. The slab's free faces can set its gap. The melt's height is fixed by an assumed volume for each oxide, which the added thickness mostly repeats.", "note": "This is one small glass. Its step scatters from glass to glass by 0.6 to 1.2 V, depending on the layer, so only the mean of many is a prediction. A state's shares are as the DFT code divides it among the atoms, and another division would give other shares.", "zero_of_the_shifts": "The blank only adds HfO₂ to HfO₂, which should shift nothing, yet its vacuum step lies 0.26 ± 0.05 V from that of the stack with no layer, for an unknown cause. So the zero of these shifts is unsure by about that much, and those from the blank were mostly more negative than the measured ones.", "threshold_shift_of_all_cells_V": {"mean": -0.279, "standard_error": 0.066, "cells": 128, "mean_from_the_stack_with_no_layer": -0.014}, "r2SCAN": {"vacuum_step_hafnia_less_silica_eV": -1.523, "slab_gap_eV": 4.18, "highest_filled_state_shares": {"Si": 0.0, "O": 0.93, "Hf": 0.03, "Th": 0.03, "Mg": 0.01}, "lowest_empty_state_shares": {"Si": 0.0, "O": 0.39, "Hf": 0.61, "Th": 0.0, "Mg": 0.0}, "threshold_shift_V": 0.256, "largest_force_left_eV_per_angstrom": 0.105, "dopants": {"Mg": {"effective_coordination_number": 4.51, "oxygen_bond_angstrom": 2.008, "share_of_its_oxygens_on_Si": 0.38, "share_of_its_oxygens_on_Hf": 0.56}, "Th": {"effective_coordination_number": 6.0, "oxygen_bond_angstrom": 2.359, "share_of_its_oxygens_on_Si": 0.36, "share_of_its_oxygens_on_Hf": 0.55}}, "Si_O_Si_bridges": 43, "oxygens_on_one_Si": 10, "O_O_bonds": 0}, "structure_from_the_learned_potentials": {"cell_angstrom": [10.5, 10.5, 29.0], "elements": "Si O Si O O O O O O Si O O Si O O O Si O O O Si O O O Si O O O O O Si O Si Si Si Si Si Si O O O O O Si Si O O O Si O O Si O Si Si O O Si O Si O O O O Si O O O O O Si O O O O Hf O O O O Hf O O Hf O Hf Hf O O O O O Hf O Hf O Hf O Hf Hf Hf O Hf O Hf O Hf O Hf O O Hf O O Hf O Hf O O O O O O Hf Hf Hf Hf O O O O Hf O O O O O O O O O Hf O O O O Th O O Mg Th O Mg Th Mg Mg O O O O O O Th O", "tags": "11010110011110111000000011111010111100011100100100101001100110111001000112222112122212121111211211121212221122211211221112111221122222221111221211111111111111111111", "positions_angstrom": [[5.885, 4.435, 13.213], [6.679, 9.699, 10.329], [9.562, 9.841, 6.607], [9.322, 8.128, 15.42], [8.583, 8.67, 5.999], [1.09, 3.067, 9.874], [2.426, 0.078, 10.303], [3.155, 3.699, 8.162], [9.185, 4.072, 5.902], [0.606, 4.134, 11.031], [1.919, 7.988, 10.171], [8.103, 7.732, 12.736], [7.458, 8.366, 9.806], [2.905, 9.26, 7.895], [6.817, 7.087, 10.606], [5.71, 3.499, 9.863], [2.832, 9.184, 9.55], [1.441, 1.63, 7.598], [7.373, 2.01, 6.082], [2.531, 6.176, 7.612], [7.741, 3.559, 6.533], [5.068, 5.57, 7.892], [2.299, 7.861, 5.671], [6.284, 1.317, 8.353], [8.465, 9.269, 16.154], [3.48, 2.448, 10.632], [8.977, 8.608, 10.352], [4.634, 0.378, 11.696], [2.698, 9.302, 13.957], [8.574, 0.166, 7.624], [5.278, 9.518, 11.147], [7.752, 3.458, 8.189], [1.487, 6.891, 11.29], [6.889, 2.579, 9.264], [4.356, 3.788, 10.683], [8.448, 2.995, 11.845], [7.122, 0.737, 7.097], [2.515, 6.272, 5.994], [0.587, 4.054, 7.618], [7.006, 8.597, 16.502], [7.192, 3.627, 12.708], [3.71, 5.18, 10.071], [2.121, 0.061, 5.694], [1.067, 1.28, 6.029], [6.633, 7.295, 12.218], [4.037, 5.784, 5.518], [10.129, 0.573, 5.694], [9.821, 9.634, 12.868], [3.575, 5.255, 8.446], [0.416, 9.106, 7.119], [4.586, 4.104, 12.255], [7.108, 8.424, 6.698], [9.473, 4.096, 11.21], [5.492, 5.781, 6.331], [1.964, 9.177, 6.569], [4.327, 8.817, 10.04], [2.358, 6.649, 12.653], [1.657, 3.068, 8.334], [7.347, 8.009, 8.257], [3.157, 1.06, 11.418], [6.14, 6.022, 13.006], [6.373, 9.893, 6.538], [2.57, 1.35, 17.821], [1.022, 5.596, 10.461], [9.326, 8.444, 11.929], [0.985, 2.749, 5.32], [1.237, 5.369, 5.446], [7.799, 2.188, 10.559], [6.233, 7.219, 6.065], [6.572, 4.59, 6.005], [0.334, 4.105, 6.017], [5.588, 8.528, 12.407], [5.544, 9.056, 18.653], [2.354, 8.159, 21.86], [0.591, 3.226, 23.675], [4.103, 7.046, 22.146], [5.848, 5.639, 21.661], [7.724, 9.574, 19.846], [5.888, 1.245, 17.863], [7.607, 0.419, 23.612], [4.041, 7.672, 17.644], [4.099, 3.23, 23.673], [0.597, 0.417, 23.618], [4.096, 1.795, 22.148], [0.619, 4.27, 19.527], [0.603, 7.043, 22.153], [9.463, 5.432, 19.469], [7.595, 3.229, 23.671], [7.528, 1.582, 19.996], [2.741, 9.012, 18.772], [7.92, 0.08, 15.367], [5.751, 3.912, 17.828], [9.345, 4.378, 23.248], [9.317, 7.004, 18.006], [6.0, 0.206, 19.657], [2.341, 0.382, 21.663], [9.31, 0.418, 19.428], [0.609, 6.803, 20.007], [5.828, 10.438, 16.284], [2.345, 4.378, 23.248], [2.214, 0.256, 19.544], [5.847, 2.91, 21.853], [7.41, 8.089, 18.518], [4.095, 5.67, 23.614], [0.593, 1.792, 22.146], [4.109, 8.478, 23.675], [5.888, 5.312, 19.539], [0.476, 0.822, 14.875], [5.848, 4.38, 23.242], [7.602, 8.478, 23.673], [5.853, 8.162, 21.851], [0.844, 8.149, 18.242], [0.616, 1.575, 19.898], [9.346, 5.638, 21.667], [2.403, 5.375, 19.54], [7.746, 4.355, 19.492], [9.356, 9.631, 23.244], [9.356, 8.16, 21.86], [4.128, 1.282, 19.948], [0.637, 6.005, 15.039], [2.206, 6.653, 17.985], [0.608, 8.475, 23.68], [1.842, 3.186, 15.243], [4.175, 2.776, 18.391], [9.347, 6.062, 16.093], [7.598, 1.794, 22.142], [5.856, 9.628, 23.243], [9.697, 4.564, 17.405], [4.121, 6.666, 19.861], [5.85, 0.386, 21.661], [7.594, 5.671, 23.62], [7.603, 7.045, 22.147], [4.099, 0.419, 23.616], [2.344, 2.906, 21.863], [9.351, 0.385, 21.656], [2.339, 5.634, 21.665], [4.211, 9.33, 16.416], [9.2, 1.804, 17.964], [4.191, 4.072, 19.918], [7.545, 6.784, 20.038], [0.597, 5.667, 23.625], [2.354, 9.628, 23.248], [5.922, 6.601, 17.938], [9.345, 2.913, 21.855], [0.424, 9.647, 19.516], [9.341, 2.12, 12.86], [0.934, 8.253, 14.261], [0.107, 7.442, 12.02], [9.018, 9.554, 17.674], [5.776, 5.35, 16.206], [2.755, 5.021, 14.381], [4.876, 1.119, 15.152], [9.234, 0.594, 13.992], [2.701, 0.548, 15.191], [0.814, 2.343, 13.493], [7.492, 2.804, 18.319], [1.25, 8.87, 16.449], [3.942, 6.332, 16.023], [2.679, 4.008, 17.915], [2.395, 1.319, 12.803], [7.634, 5.523, 15.618], [1.306, 3.94, 12.484], [0.677, 2.896, 17.546], [5.167, 4.264, 14.642]]}, "structure_after_r2SCAN": {"cell_angstrom": [10.5, 10.5, 29.0], "elements": "Si O Si O O O O O O Si O O Si O O O Si O O O Si O O O Si O O O O O Si O Si Si Si Si Si Si O O O O O Si Si O O O Si O O Si O Si Si O O Si O Si O O O O Si O O O O O Si O O O O Hf O O O O Hf O O Hf O Hf Hf O O O O O Hf O Hf O Hf O Hf Hf Hf O Hf O Hf O Hf O Hf O O Hf O O Hf O Hf O O O O O O Hf Hf Hf Hf O O O O Hf O O O O O O O O O Hf O O O O Th O O Mg Th O Mg Th Mg Mg O O O O O O Th O", "tags": "11010110011110111000000011111010111100011100100100101001100110111001000112222112122212121111211211121212221122211211221112111221122222221111221211111111111111111111", "positions_angstrom": [[6.049, 4.342, 13.122], [6.724, 9.628, 10.33], [9.562, 9.841, 6.607], [9.611, 7.968, 15.092], [8.583, 8.67, 5.999], [1.109, 2.965, 9.86], [2.484, 0.068, 10.261], [3.155, 3.699, 8.162], [9.185, 4.072, 5.902], [0.664, 4.104, 10.943], [1.882, 7.985, 10.08], [8.164, 7.78, 12.67], [7.504, 8.306, 9.797], [2.905, 9.26, 7.895], [6.876, 7.017, 10.589], [5.81, 3.507, 9.884], [2.858, 9.162, 9.529], [1.441, 1.63, 7.598], [7.373, 2.01, 6.082], [2.531, 6.176, 7.612], [7.741, 3.559, 6.533], [5.068, 5.57, 7.892], [2.299, 7.861, 5.671], [6.284, 1.317, 8.353], [8.723, 9.104, 15.796], [3.569, 2.44, 10.541], [9.047, 8.528, 10.256], [4.73, 0.359, 11.601], [2.918, 9.288, 13.576], [8.574, 0.166, 7.624], [5.315, 9.446, 11.126], [7.752, 3.458, 8.189], [1.53, 6.793, 11.114], [6.935, 2.55, 9.253], [4.427, 3.784, 10.636], [8.583, 2.94, 11.729], [7.122, 0.737, 7.097], [2.515, 6.272, 5.994], [0.587, 4.054, 7.618], [7.272, 8.444, 16.153], [7.326, 3.539, 12.594], [3.769, 5.178, 10.063], [2.121, 0.061, 5.694], [1.067, 1.28, 6.029], [6.704, 7.252, 12.195], [4.037, 5.784, 5.518], [10.129, 0.573, 5.694], [10.103, 9.513, 12.646], [3.575, 5.255, 8.446], [0.416, 9.106, 7.119], [4.684, 4.085, 12.211], [7.108, 8.424, 6.698], [9.535, 4.108, 11.113], [5.492, 5.781, 6.331], [1.964, 9.177, 6.569], [4.334, 8.745, 10.042], [2.473, 6.604, 12.427], [1.657, 3.068, 8.334], [7.347, 8.009, 8.257], [3.268, 1.05, 11.32], [6.256, 5.949, 12.976], [6.373, 9.893, 6.538], [2.893, 1.214, 17.445], [1.117, 5.507, 10.25], [9.436, 8.327, 11.811], [0.985, 2.749, 5.32], [1.237, 5.369, 5.446], [7.911, 2.114, 10.478], [6.233, 7.219, 6.065], [6.572, 4.59, 6.005], [0.334, 4.105, 6.017], [5.625, 8.458, 12.391], [5.86, 8.856, 18.383], [2.705, 7.981, 21.464], [0.942, 3.047, 23.279], [4.454, 6.867, 21.751], [6.2, 5.46, 21.265], [8.061, 9.428, 19.476], [6.229, 1.086, 17.462], [7.958, 0.24, 23.216], [4.387, 7.588, 17.295], [4.45, 3.051, 23.278], [0.948, 0.238, 23.222], [4.448, 1.616, 21.753], [0.964, 4.123, 19.127], [0.954, 6.864, 21.758], [9.795, 5.272, 19.086], [7.946, 3.05, 23.275], [7.866, 1.427, 19.606], [3.069, 8.859, 18.429], [8.189, -0.085, 14.994], [6.111, 3.762, 17.487], [9.696, 4.2, 22.852], [9.654, 6.859, 17.642], [6.334, 0.057, 19.26], [2.692, 0.204, 21.268], [9.64, 0.256, 19.033], [0.959, 6.646, 19.62], [6.148, 10.377, 15.819], [2.696, 4.199, 22.853], [2.546, 0.108, 19.161], [6.198, 2.732, 21.458], [7.727, 7.947, 18.166], [4.446, 5.491, 23.219], [0.944, 1.614, 21.75], [4.46, 8.299, 23.279], [6.237, 5.144, 19.166], [0.694, 0.821, 14.756], [6.199, 4.201, 22.847], [7.954, 8.3, 23.277], [6.204, 7.984, 21.456], [1.176, 7.987, 17.876], [0.952, 1.411, 19.519], [9.697, 5.46, 21.272], [2.752, 5.225, 19.143], [8.09, 4.188, 19.149], [9.707, 9.452, 22.848], [9.707, 7.982, 21.464], [4.47, 1.13, 19.558], [0.96, 5.917, 14.807], [2.558, 6.519, 17.606], [0.959, 8.297, 23.285], [2.061, 3.125, 15.03], [4.52, 2.646, 18.01], [9.634, 5.906, 15.756], [7.949, 1.616, 21.746], [6.207, 9.449, 22.848], [9.953, 4.398, 17.062], [4.46, 6.503, 19.495], [6.201, 0.207, 21.265], [7.945, 5.492, 23.225], [7.954, 6.867, 21.752], [4.45, 0.24, 23.221], [2.695, 2.728, 21.467], [9.702, 0.207, 21.261], [2.69, 5.456, 21.269], [4.556, 9.267, 16.093], [9.534, 1.642, 17.583], [4.531, 3.905, 19.55], [7.901, 6.616, 19.654], [0.948, 5.489, 23.23], [2.705, 9.449, 22.853], [6.26, 6.445, 17.582], [9.696, 2.734, 21.459], [0.757, 9.494, 19.114], [9.535, 2.086, 12.707], [1.223, 8.137, 13.966], [0.11, 7.193, 11.88], [9.301, 9.409, 17.296], [6.115, 5.274, 15.916], [3.032, 4.939, 14.184], [5.126, 1.061, 14.777], [9.547, 0.497, 13.736], [2.954, 0.431, 14.938], [0.987, 2.362, 13.4], [7.851, 2.659, 17.938], [1.615, 8.777, 16.109], [4.289, 6.315, 15.663], [3.044, 3.881, 17.518], [2.537, 1.356, 12.701], [7.943, 5.35, 15.225], [1.401, 3.961, 12.369], [0.986, 2.749, 17.176], [5.373, 4.074, 14.546]]}, "run_times": ["melt and quench of 2 cells with the learned potential PET-MAD, 64 runs (164 atoms): 2,047 to 6,307 s each on 4 vCPUs (AMD EPYC, Intel Xeon).", "r²SCAN relaxation, 128 runs (164 atoms): 174 to 1,179 s each on 16 vCPUs (AMD EPYC, Intel Xeon).", "HSE06 single point, 4 runs (164 atoms): 700 to 747 s each on 16 vCPUs (AMD EPYC)."]}